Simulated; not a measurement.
{"formula": "Cd2(PO4)F", "space_group": "C2/c", "property": "refractive index and optical absorption", "method": {"name": "r²SCAN by independent particles, moved to HSE06's gap, without excitons, local fields, phonons or spin–orbit coupling", "program": "dft", "known_error": "In our tests on 54 crystals with direct gaps over 1.2 eV, it missed the refractive index measured below the gap by 3% on average, while Abbe numbers were about a quarter too high, and absorption near the edge was often only half the measured."}, "notes": ["The remaining notes are on the crystal's structure and ground state.", "The gap in r²SCAN is typically 20 to 30% too narrow, by our tests."], "structure": {"cell": {"a": 13.945, "b": 6.715, "c": 10.575, "beta": 121.41}, "sites": [["Cd", "8f", 0.0516, 0.2402, 0.4847], ["Cd", "8f", 0.1578, 0.4005, 0.8462], ["P", "8f", 0.1761, 0.0881, 0.3056], ["O", "8f", 0.0889, 0.0293, 0.1447], ["O", "8f", 0.1317, 0.2723, 0.3472], ["O", "8f", 0.1913, 0.0811, 0.9133], ["O", "8f", 0.2113, 0.362, 0.6814], ["F", "8f", 0.0137, 0.4173, 0.8911]], "relaxed_in": "r²SCAN", "starting_structure": "a calculated one from the Materials Project"}, "values": {"refractive_index_at_long_wavelengths": 1.69, "electronic_permittivity": 2.85, "refractive_index_at_589_nm": 1.7, "refractive_index_at_589_nm_by_polarisation": {"at 9° from a": 1.69, "along b": 1.71, "nearly perpendicular to the ab plane": 1.71}, "birefringence_at_long_wavelengths": 0.019, "birefringence_at_589_nm": 0.021, "abbe_number": 58, "onset_of_direct_absorption_at_1_per_μm_eV": 5.72, "onset_above_band_gap_eV": 1.4, "onset_of_direct_absorption_at_10_per_μm_eV": 6.44, "direct_absorption_at_589_nm_per_μm": 0, "efficiency_of_an_ideal_solar_cell_0.5_μm_thick_by_direct_absorption_percent": 0.0}, "ground_state": {"method": "r²SCAN", "program": "dft", "energy_above_hull_meV_per_atom": 0, "magnetic_order": "none"}, "notes_on_the_results": {"notes": ["Every transition is moved up by 1.19 eV, which makes the least direct gap 4.50 eV, as in HSE06. The band gap in HSE06 is 4.32 eV, and without phonons nothing is absorbed between the two.", "The transition across r²SCAN's least direct gap, at Γ, is forbidden or nearly so: its Kane energy 2|p|²/m is under 0.01 eV. The first transition at that point whose mean Kane energy is 1 eV or more lies 1.63 eV higher.", "Direct absorption that is under 1 per μm, but can still matter in a thick piece, begins at the least direct gap of 4.50 eV.", "Some polarisation reaches 1 per μm at 5.52 eV, and at 5.78 eV all of them do, a spread of 0.26 eV. The first polarisation lies nearly perpendicular to the ab plane and the last at 20° from a, 65° apart.", "Up to 12 eV, the mean ε₂, smoothed by 0.1 eV, has peaks of 1.9 at 8.3 eV and 2.6 at 11.3 eV.", "The onsets share the error of HSE06's gap. In our tests on crystals other than halides to which it gave 4 to 6 eV, HSE06 missed 14 measured band gaps by 0.4 eV on average, nearly always too narrow, and 28 edges of absorption by as much, either way."]}, "run_times": {"this_property": ["HSE06 single point with band energies (32 atoms, 12 k-points, bands at 4 k-points): 27 s on 16 vCPUs (AMD EPYC).", "r²SCAN single point with independent-particle optics (32 atoms, 48 k-points, 12-point k-mesh for the optics, 245 bands, k·p interpolation between the k-points): 44 s on 16 vCPUs (AMD EPYC).", "r²SCAN single point with independent-particle optics (32 atoms, 48 k-points, 1 k-point for the optics, 50 empty bands): 16 s on 16 vCPUs (AMD EPYC).", "Together these used 23 vCPU-minutes."]}}